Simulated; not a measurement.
{"kind": "a ferroelectric domain wall in a random alloy", "material": "Al₀.₆₆₇Sc₀.₁₆₇Y₀.₁₆₇N", "phase": "wurtzite (P6₃mc), whose non-polar parent has flat hexagonal layers. That phase is assumed, and needn't be the stable one, nor switch in practice", "condition": "on its own relaxed lattice", "wall": "180° wall on (10-10), the zigzag inversion boundary IDB*", "method": "Plane-wave PAW DFT at 0 K, with no applied field and no zero-point energy, in the DFT code, whose builds are named with the runs below. The main method is r²SCAN+rVV10, on whose forces the structures were relaxed. The periodic cell has 216 sites and two walls, and is 26 Å long. It holds one random arrangement (number 1), with the guests spread evenly over the planes, and its lattice is the single domain's, relaxed in the host's shape. The wall's energy is the mean of four walls, from two cells in which the domains have changed places, so that the alloy's local preference for either domain cancels. One wall was then put at four places, 2.9 Å apart, which climbing elastic bands join, with the wall held flat, so that all the rows of atoms in one plane reverse together. A wall that moves row by row meets lower barriers. The learned potential PET-MAD proposed starts and steps. It relaxed 6 shaken copies of each single domain, 11 of each place of the wall and several starting paths for each band, and DFT tried the lowest. A copy of a single domain in which a row had reversed wasn't counted, though in a rich alloy one can be lower. The values in r²SCAN, PBEsol, LDA and HSE06 are single points on the main method's structures, stretched as each one's lattice of the pure host is, which tend to agree better than separate relaxations would. In a rich alloy the pure host's stretch leaves the other methods under stress. The DFT code's energies are on a shifted 2×2×1 k-mesh, at a cutoff of 540 eV (510 in HSE06). Its search for lower electronic states was on for each of those points, which were closed shells, without spin.", "numerical_checks": "One arrangement in a small cell is only a sample. Along one series of AlScN the wall's energy strayed from a smooth trend by up to about 20%. Barriers hold only for the cell that is named, since in AlN eight lone defects' effects on one changed by 100% of their mean size, on average, in a cell of twice the area.", "series": ["The 180° wall on (10-10), the zigzag inversion boundary IDB*, in AlN alloyed with Sc and Y in the ratio 1:1, in arrangement 1, changing the share of its Al that is replaced", "The 180° wall on (10-10), the zigzag inversion boundary IDB*, in AlN with about 33% of its Al replaced, in arrangement 1, changing the guests"], "lab_check": "No measured barrier or binding energy was found, nor any directly measured wall energy, so those are unchecked. The main method met five of six marks on walls' structure and gap, which were set beforehand. At GaN's (10-10) wall one domain's Ga layers lie 7.5 pm along c from the other's N layers, against a measured 8 ± 1 (7% less), and the wall expands by 4.7 pm, against 0 ± 4, which is the miss (1.7% of the planes' spacing; Labat et al., doi:10.1021/acsnano.5b03857). That plane is lower than (11-20), as is seen. The gap there is unchanged within 0.4%, where luminescence suggests a fall of 0.55% (arXiv:1607.04036). That met its mark only barely, so small changes of a gap shouldn't be trusted. In GaN with 31% Sc, the steps between facing columns are 2% larger for the metals, and 15% smaller for N, than those imaged in a film that its authors modelled at that share (arXiv:2312.08645).", "wall_energy_mJ_per_m2": {"r²SCAN+rVV10": 158, "r²SCAN": 150, "PBEsol": 143, "LDA": 152, "HSE06": 146}, "mean_barrier_of_the_three_steps_in_both_directions_mJ_per_m2": {"r²SCAN+rVV10": 375, "r²SCAN": 376, "PBEsol": 337, "LDA": 353, "HSE06": 370}, "agreement": "The methods agree on the sign of the wall's energy, and span 9% of the largest value. The methods agree on the sign of the mean barrier to one step of the wall, and span 10% of the largest value.", "frame": "The wall lies in the xy plane, with the domain A above it and B below, and a step moves it upwards, so that B grows. From the non-polar parent, A's cations are shifted against its anions towards +x, and B's towards −x, and at a 90° wall both towards +z as well. A row is a line of atoms along x.", "steps": [{"band": 1, "cations_in_the_rows_that_reverse": {"Al": 8, "Sc": 2, "Y": 2}, "barrier_upwards_and_downwards_eV": {"r²SCAN+rVV10": [2.087, 2.59], "r²SCAN": [2.117, 2.603], "PBEsol": [1.883, 2.327], "LDA": [1.934, 2.402], "HSE06": [2.087, 2.574]}}, {"band": 2, "cations_in_the_rows_that_reverse": {"Al": 8, "Sc": 2, "Y": 2}, "barrier_upwards_and_downwards_eV": {"r²SCAN+rVV10": [2.581, 2.541], "r²SCAN": [2.607, 2.572], "PBEsol": [2.353, 2.313], "LDA": [2.416, 2.371], "HSE06": [2.571, 2.533]}}, {"band": 3, "cations_in_the_rows_that_reverse": {"Al": 8, "Sc": 2, "Y": 2}, "barrier_upwards_and_downwards_eV": {"r²SCAN+rVV10": [2.337, 1.987], "r²SCAN": [2.331, 1.982], "PBEsol": [2.074, 1.788], "LDA": [2.155, 1.861], "HSE06": [2.256, 1.911]}}], "in_r²SCAN+rVV10": {"lattice_Å": {"a": 3.307, "c": 5.067}, "shift_between_the_domains_as_a_share_of_the_pure_host's": 0.905, "wall's_area_in_the_cell_Å2": 100.6, "pure_host's_wall_energy_mJ_per_m2": 257, "bonds_and_charges": {"about": "An ion's neighbours are the counter-ions within 1.27 times the mean of its three shortest bonds.", "in_a_single_domain": {"Al": {"ions_by_number_of_neighbours": {"4": 72}, "shortest_mean_longest_bond_Å": [1.824, 1.92, 2.071], "least_and_most_Bader_charge": [2.47, 2.5]}, "N": {"least_and_most_Bader_charge": [-2.5, -1.81]}, "Sc": {"ions_by_number_of_neighbours": {"4": 14, "5": 4}, "shortest_mean_longest_bond_Å": [1.987, 2.114, 2.615], "least_and_most_Bader_charge": [1.86, 1.93]}, "Y": {"ions_by_number_of_neighbours": {"4": 13, "5": 5}, "shortest_mean_longest_bond_Å": [2.137, 2.251, 2.813], "least_and_most_Bader_charge": [1.93, 2.0]}}, "within_2.9_Å_of_the_walls": {"Al": {"ions_by_number_of_neighbours": {"4": 32}, "shortest_mean_longest_bond_Å": [1.826, 1.913, 2.077], "least_and_most_Bader_charge": [2.47, 2.5]}, "N": {"least_and_most_Bader_charge": [-2.51, -1.82]}, "Sc": {"ions_by_number_of_neighbours": {"4": 5, "5": 3}, "shortest_mean_longest_bond_Å": [1.996, 2.125, 2.575], "least_and_most_Bader_charge": [1.87, 1.94]}, "Y": {"ions_by_number_of_neighbours": {"4": 5, "5": 3}, "shortest_mean_longest_bond_Å": [2.138, 2.254, 2.764], "least_and_most_Bader_charge": [1.94, 2.01]}}}}, "gap_on_the_k-mesh,_which_misses_Γ,_in_a_single_domain_and_with_the_walls_eV": {"r²SCAN+rVV10": [3.44, 3.48], "HSE06": [4.31, 4.34]}, "structure_in_r²SCAN+rVV10": {"about": "The atoms within 2.9 Å of the plane where the domains were joined, in Å.", "cell": [[10.135, 0.0, 0.0], [0.0, 9.922, 0.0], [-0.093, 1.574, 25.736]], "atoms": ["Al -0.351 6.426 -1.947", "N 2.864 6.691 -1.952", "Al -0.347 -0.010 -1.947", "N 2.726 -0.324 -2.070", "Al -0.391 3.406 -1.941", "N 2.998 3.519 -2.181", "Al 4.768 6.534 -1.860", "N 7.911 6.276 -2.023", "Sc 4.832 -0.060 -1.873", "N 7.892 0.188 -1.786", "Al 4.836 3.378 -1.990", "N 7.822 3.328 -1.957", "Al 2.113 8.149 -1.091", "N 0.050 8.194 -1.010", "Y 2.300 1.676 -1.269", "N 0.084 1.693 -1.263", "Sc 2.367 5.000 -0.964", "N 0.214 4.922 -0.906", "Y 7.603 8.181 -0.891", "N 5.328 8.091 -0.912", "Al 7.336 1.768 -1.007", "N 5.346 1.803 -0.959", "Al 7.196 4.838 -1.061", "N 5.230 4.936 -0.990", "Al 0.318 8.169 0.980", "N 2.210 8.042 0.765", "Sc -0.012 1.682 0.863", "N 2.033 1.732 0.864", "Al 0.385 4.991 1.029", "N 2.289 5.021 1.101", "Al 5.407 8.292 1.010", "N 7.270 8.454 1.267", "Al 5.519 1.694 0.934", "N 7.563 1.692 0.936", "Al 5.346 4.849 0.900", "N 7.241 4.654 0.792", "Y 2.711 9.888 1.871", "N -0.245 9.767 2.006", "Sc 2.758 3.250 1.947", "N -0.270 3.470 1.976", "Al 2.908 6.614 1.795", "N -0.153 6.602 1.899", "Al 7.913 10.025 1.961", "N 4.938 10.019 1.789", "Al 7.957 3.319 1.875", "N 4.866 3.238 1.791", "Y 7.788 6.447 1.899", "N 4.884 6.563 1.813"]}, "run_times": ["r²SCAN+rVV10 relaxation of the unit cell, with starts or steps proposed by the learned potential PET-MAD, and its Berry phases (4 atoms): 26 s on 8 vCPUs (AMD EPYC).", "r²SCAN+rVV10 relaxations and elastic bands of a clean wall in the DFT code, with starts or steps proposed by the learned potential PET-MAD (36 atoms): 259 s on 8 vCPUs (AMD EPYC).", "r²SCAN+rVV10 single points, with a search for lower electronic states (36 atoms): 39 s on 8 vCPUs (AMD EPYC).", "r²SCAN+rVV10 relaxations of the alloy's two single domains, in the DFT code, with starts or steps proposed by the learned potential PET-MAD (216 atoms): 890 s on 16 vCPUs (Intel Xeon).", "r²SCAN+rVV10 relaxations of the alloy with the wall at one place, in the DFT code, with starts or steps proposed by the learned potential PET-MAD, 5 runs (216 atoms): 301 to 456 s each on 16 vCPUs (AMD EPYC, Intel Xeon).", "r²SCAN+rVV10 elastic bands of one step of the wall, in the DFT code, with starts or steps proposed by the learned potential PET-MAD, 3 runs (216 atoms): 1,843 to 3,361 s each on 16 vCPUs (AMD EPYC).", "r²SCAN+rVV10 elastic band in the DFT code, repeated with more images, with starts or steps proposed by the learned potential PET-MAD (216 atoms): 5,920 s on 16 vCPUs (Intel Xeon).", "r²SCAN+rVV10 single points, with a search for lower electronic states (216 atoms): 2,241 s on 16 vCPUs (Intel Xeon).", "r²SCAN relaxation of the unit cell, with starts or steps proposed by the learned potential PET-MAD, and its Berry phases (4 atoms): 22 s on 8 vCPUs (AMD EPYC).", "r²SCAN single points, with a search for lower electronic states (216 atoms): 1,264 s on 16 vCPUs (AMD EPYC).", "PBEsol relaxation of the unit cell, with starts or steps proposed by the learned potential PET-MAD, and its Berry phases (4 atoms): 20 s on 8 vCPUs (AMD EPYC).", "PBEsol single points, with a search for lower electronic states (216 atoms): 315 s on 16 vCPUs (AMD EPYC).", "LDA relaxation of the unit cell, with starts or steps proposed by the learned potential PET-MAD, and its Berry phases (4 atoms): 17 s on 8 vCPUs (AMD EPYC).", "LDA single points, with a search for lower electronic states (216 atoms): 279 s on 16 vCPUs (AMD EPYC).", "HSE06 relaxation of the unit cell, with starts or steps proposed by the learned potential PET-MAD (4 atoms): 19 s on 8 vCPUs (AMD EPYC).", "HSE06 single points, with a search for lower electronic states (216 atoms): 161 s on one H100."]}